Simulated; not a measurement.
{"formula": "Bi2OSe2", "space_group": "Ibam", "property": "refractive index and optical absorption", "method": {"name": "r²SCAN with spin–orbit coupling, by independent particles, with the shift that would give HSE06's gap without the coupling, and without excitons, local fields or phonons", "program": "dft", "known_error": "In our tests it missed 15 measured gaps of compounds of Tl, Pb or Bi by 0.4 eV on average, mostly too low, and eight refractive indices were 4% too high."}, "notes": ["Each transition is smeared by 0.1 eV, which limits how well an onset is placed.", "Local fields would lower the index and the absorption most for light polarised perpendicular to its layers. In our tests on four layered semiconductors, that index less the one within the layers was 0.2 to 0.6 too high, so a large birefringence may be half the real one, and a small one many times too small or of the wrong sign.", "The remaining notes are on the crystal's structure and ground state.", "Without spin–orbit coupling, the gap in r²SCAN of a compound of Pb, Bi or Po can be far wider than the real one, as it is in PbTe and Bi₂Te₃.", "With spin–orbit coupling a gap in r²SCAN is usually too narrow, so it needn't be nearer the real one than the gap without."], "caution": "The crystal's structure or ground state is in some doubt; see the notes after the results.", "structure": {"cell": {"a": 7.041, "b": 11.72, "c": 5.87}, "sites": [["Bi", "8j", 0.2162, 0.0893, 0], ["O", "4a", 0, 0, 0.25], ["Se", "8j", 0.1518, 0.3676, 0]], "relaxed_in": "r²SCAN", "starting_structure": "a calculated one from the Alexandria database"}, "values": {"refractive_index_at_long_wavelengths": 3.89, "electronic_permittivity": 15.1, "refractive_index_at_589_nm": 4.86, "refractive_index_at_589_nm_by_polarisation": {"along a": 4.3, "along b": 5.62, "along c": 4.6}, "birefringence_at_long_wavelengths": 0.727, "birefringence_at_589_nm": 1.324, "abbe_number": null, "onset_of_direct_absorption_at_1_per_μm_eV": 1.29, "onset_above_band_gap_eV": 0.1, "onset_of_direct_absorption_at_10_per_μm_eV": 1.63, "direct_absorption_at_589_nm_per_μm": 37, "efficiency_of_an_ideal_solar_cell_0.5_μm_thick_by_direct_absorption_percent": 29.8}, "ground_state": {"method": "r²SCAN", "program": "dft", "energy_above_hull_meV_per_atom": 102, "magnetic_order": "none"}, "notes_on_the_results": {"notes": ["Every transition is moved up by 0.35 eV, which without the coupling would make the least direct gap 1.71 eV, as in HSE06. The coupling narrows r²SCAN's least direct gap by 0.45 eV, to 0.91 eV, which the shift makes 1.26 eV. It narrows r²SCAN's band gap by 0.47 eV, and the same change turns the 1.66 eV in HSE06 into 1.19 eV.", "Some polarisation reaches 1 per μm at 1.26 eV, and at 1.42 eV all of them do, a spread of 0.16 eV. By axis, it is first reached at 1.42 eV along a, 1.33 eV along b and 1.26 eV along c.", "Up to 8 eV, the mean ε₂, smoothed, has a peak of 23 at 2.5 eV.", "Light of 589 nm lies above the direct gap, so the index there is the real part of a complex one, which we haven't tested and which can change fast with the wavelength. The mean index doesn't rise from 656 nm to 486, where it is 5.03 and 4.18, so it has no Abbe number.", "Sunlight (AM1.5G) offers 40.3 mA/cm² above the band gap of 1.19 eV, of which a film 500 nm thick on a mirror, with no reflection at its front, absorbs 36.1 by direct transitions. With only the radiative loss of a perfect absorber with that gap, a film's efficiency would be 29.8%.", "Without the coupling, by the same functional and shift, absorption would reach 1 per μm at 1.79 eV, which is 0.13 eV above its band gap of 1.66 eV; the spread between polarisations would be 0.10 eV; at 589 nm the absorption would be 12 per μm and the index 4.89; a film's efficiency would be 25.5%.", "The remaining notes are on the crystal's structure and ground state.", "Another structure of this formula, one from the Materials Project in space group P4/nmm, lies 72 meV per atom below the crystal."]}, "run_times": {"this_property": ["r²SCAN single point, 2 runs (10 atoms): 8 s (48 k-points) and 14 s (160 k-points) on 4 vCPUs (AMD EPYC).", "HSE06 single point with band energies (10 atoms, 75 k-points, bands at 9 k-points): 35 s on 16 vCPUs (AMD EPYC).", "r²SCAN+SOC single point with band energies (10 atoms, 48 k-points, with a search for the band edges over many further k-points): 17 s on 16 vCPUs (AMD EPYC).", "r²SCAN+SOC single point with independent-particle optics (10 atoms, 135 k-points, 3,645-point k-mesh for the optics, 90 empty bands): 27 min on 32 vCPUs (AMD EPYC).", "r²SCAN single point with independent-particle optics (10 atoms, 135 k-points, 3,645-point k-mesh for the optics, 45 empty bands): 2.8 min on 16 vCPUs (AMD EPYC).", "r²SCAN single point with independent-particle optics (10 atoms, 72 k-points, 45 empty bands): 5.9 min on 4 vCPUs (AMD EPYC).", "Together these used 16 vCPU-hours."]}}